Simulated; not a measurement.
{"formula": "Ca2Au3Zn4Al", "space_group": "P-4m2", "property": "electric field gradients and quadrupole couplings", "method": {"name": "r²SCAN", "program": "dft", "known_error": "These runs use's own PAW data, which differ from the ground state's."}, "notes": ["The gradients are for atoms at rest. Vzz is the tensor's principal value of largest size. A coupling is the size of eQVzz/h, for the isotope's tabulated quadrupole moment Q (Stone, IAEA, INDC(NDS)-0833, 2021). A site's number counts its element's sites in the structure's order.", "Spin–orbit coupling is left out, which can move the gradients at and beside Au. In our tests it moved some heavy elements' by next to nothing, and Bi's in Bi₂Se₃ by over half."], "caution": "Some of these results are doubtful; see the notes after them.", "structure": {"cell": {"a": 4.123, "c": 11.479}, "sites": [["Ca", "2g", 0, 0.5, 0.2484], ["Au", "1a", 0, 0, 0], ["Au", "2g", 0, 0.5, 0.6403], ["Zn", "1c", 0.5, 0.5, 0.5], ["Zn", "1d", 0, 0, 0.5], ["Zn", "2g", 0, 0.5, 0.8611], ["Al", "1b", 0.5, 0.5, 0]], "relaxed_in": "r²SCAN", "starting_structure": "a calculated one from the Alexandria database"}, "values": {"sites": {"Ca": {"Vzz_1e21_V_per_m2": 1.66, "asymmetry": 0.13, "isotope": "43Ca", "quadrupole_coupling_size_MHz": 1.64, "highest_NQR_line_MHz": 0.351}, "Au1": {"Vzz_1e21_V_per_m2": -0.81, "asymmetry": 0.0, "Vzz_axis": "along c", "isotope": "197Au", "quadrupole_coupling_size_MHz": 10.7, "highest_NQR_line_MHz": 5.35}, "Au2": {"Vzz_1e21_V_per_m2": -15.6, "asymmetry": 0.07, "Vzz_axis": "along c (towards a neighbouring Zn)", "isotope": "197Au", "quadrupole_coupling_size_MHz": 207, "highest_NQR_line_MHz": 103}, "Zn1": {"Vzz_1e21_V_per_m2": -0.66, "asymmetry": 0.0, "isotope": "67Zn", "quadrupole_coupling_size_MHz": 1.95, "highest_NQR_line_MHz": 0.584}, "Zn2": {"Vzz_1e21_V_per_m2": null}, "Zn3": {"Vzz_1e21_V_per_m2": -2.84, "asymmetry": 0.23, "isotope": "67Zn", "quadrupole_coupling_size_MHz": 8.38, "highest_NQR_line_MHz": 2.49}, "Al": {"Vzz_1e21_V_per_m2": -1.16, "asymmetry": 0.0, "isotope": "27Al", "quadrupole_coupling_size_MHz": 4.11, "highest_NQR_line_MHz": 1.23}}}, "ground_state": {"method": "r²SCAN", "program": "dft", "energy_above_hull_meV_per_atom": 42, "magnetic_order": "none"}, "notes_on_the_results": {"notes": ["In 10²¹ V/m², Vzz comes out as −0.46 (asymmetry 0.00) at Zn2. That isn't given as a value, since it changes much with the k-points.", "At Au1, a coarser mesh of k-points changes the gradient by 20%.", "By Löwdin's projections in the DFT code, Au1's d orbitals hold 9.68 electrons, and dxy + dx²−y² − (dxz + dyz)/2 − dz² is −0.03, with z along the axis of Vzz; Au2's d orbitals hold 9.75 electrons, and dxy + dx²−y² − (dxz + dyz)/2 − dz² is +0.01, with z along the axis of Vzz. These counts move charge from anions to cations, so they compare only between sites with like neighbours, and to about 0.03 electron. A positive imbalance makes Vzz more positive, but uneven p orbitals, which aren't counted, often outweigh it.", "The gradient at Au1 and Au2 is less sure than the known error says. Those of linear gold(I) were 11 to 38% too small, and those of square-planar gold(III) up to 1.9 mm/s off, most of all where the measured one is near zero.", "At Ca, Zn1, Zn3 and Al, a coarser mesh of k-points may change the gradient by up to a quarter, or by 0.04 × 10²¹ V/m² where it is small."]}, "run_times": {"this_property": ["r²SCAN single point with electric field gradients (10 atoms, 1,960 k-points): 88 s on 4 vCPUs (Intel Xeon).", "r²SCAN single point with electric field gradients on a coarser k-mesh as a check (10 atoms, 968 k-points): 1.7 min on 4 vCPUs (Intel Xeon).", "r²SCAN single point (10 atoms, 432 k-points): 42 s on 4 vCPUs (AMD EPYC).", "Together these used 15 vCPU-minutes."]}}